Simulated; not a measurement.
{"formula": "Ce2Tc2Si2C", "space_group": "C2/m", "property": "plasma frequency and Fermi velocity", "method": {"name": "r²SCAN", "program": "The DFT code and BoltzTraP2 26.3.1", "known_error": "In our tests on 28 metals, its plasma frequencies missed the measured ones by 13% in the median and were mostly too high, most of all in the magnets Fe and FeSn, at 1.7 and 2.6 times the measured."}, "notes": ["BoltzTraP2 interpolated the bands from 613 irreducible k-points. The sums over the Fermi surface are at 300 K, without spin–orbit coupling. The plasma frequency is Drude's, unscreened. All electrons are taken to have one mean free path λ, which isn't calculated. Correlations that make electrons heavier are left out.", "These are the figures of the magnetic order that is given, and can change much with that order.", "Where Ce's 4f states lie at the Fermi level, their correlation can make the real velocity and plasma frequency far lower.", "The remaining notes are on the crystal's structure and ground state.", "r²SCAN leaves the 4f electron of trivalent Ce at the Fermi level, which can make an insulator a metal. A partly filled 4f shell has several states in r²SCAN, and a calculation can end in one that is up to 0.1 eV per atom above the lowest.", "r²SCAN can give a metal moments that are too large, or that the real one lacks, and can choose the wrong order."], "caution": "The crystal's structure or ground state is in some doubt; see the notes after the results.", "structure": {"cell": {"a": 11.247, "b": 4.168, "c": 7.177, "beta": 130.04}, "sites": [["Ce", "4i", 0.4365, 0, 0.7046], ["Tc", "4i", 0.2028, 0, 0.0936], ["Si", "4i", 0.1598, 0, 0.7151], ["C", "2a", 0, 0, 0]], "relaxed_in": "r²SCAN", "starting_structure": "a calculated one, made by putting other elements into a structure from the Materials Project or the Crystallography Open Database and relaxing it with the learned potential PET-OMat"}, "values": {"plasma_frequency_eV": 1.82, "rms_fermi_velocity_1e5_m_per_s": 1.8, "resistivity_times_mean_free_path_1e-16_ohm_m2": 31.9, "lowest_plasma_frequency_eV": 1.08, "highest_plasma_frequency_eV": 2.49, "resistivity_times_mean_free_path_along_best_axis_1e-16_ohm_m2": 20.5, "resistivity_times_mean_free_path_along_worst_axis_1e-16_ohm_m2": 63.9}, "ground_state": {"method": "r²SCAN", "program": "dft", "energy_above_hull_meV_per_atom": 0, "magnetic_order": "antiferromagnetic", "kind_of_order_is_decided_in_this_method": false}, "notes_on_the_results": {"notes": ["The plasma frequency is 2.49 eV along b, 1.60 at 4° from the normal to the bc plane and 1.08 at 4° from c, with a root mean square of 1.82. On their own k-mesh, these sums have 0.72 states per eV and atom at the Fermi level.", "The resistivity times λ is 20.5 × 10⁻¹⁶ Ω m² along b, 33.8 at 3° from the normal to the bc plane and 63.9 at 3° from c, with a harmonic mean of 31.9.", "The remaining notes are on the crystal's structure and ground state.", "The magnetic order is undecided, since the lowest states are too close to rank with confidence."]}, "run_times": {"this_property": ["r²SCAN single point with band energies, 5 runs (14 atoms, 384 k-points, spin-polarised): from 60 s (bands at 242 k-points) to 2.0 min (bands at 112 k-points) on 16 vCPUs (Intel Xeon), summing to 7.3 min.", "BoltzTraP2, band interpolation and Boltzmann transport, 3 runs (14 atoms, 20 bands): from 3 s (112 irreducible k-points) to 5 s (613 irreducible k-points) on 4 vCPUs (AMD EPYC), summing to 12 s.", "Together these used 2.0 vCPU-hours."]}}